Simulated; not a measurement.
{"material": "amorphous Sb₃₉Ge₈Te₅₃", "nominal_atomic_percent": {"Ge": 8.0, "Sb": 39.0, "Te": 53.0}, "how_its_cells_were_made": "A learned potential (a NEP) cooled 6 melts of about 99 atoms (starting temperature 1200 K) at 0.7 to 6.3 K/ps, under 0.3 GPa, and another, PET-MAD, annealed them. VASP, in r²SCAN+rVV10 without spin, then relaxed each glass's atoms and volume at 0 K. The melts were cooled under a load, which was chosen to bring six trial glasses near their measured densities. So fast a quench leaves more disorder than a real glass has, and the composition may really crystallise or unmix.", "cell": "Number 3 of 4. One cell's values scatter about the glass's.", "atoms_in_the_cell": {"Ge": 8, "Sb": 38, "Te": 52}, "structure": {"method": "A learned potential's quench, last relaxed in r²SCAN+rVV10 by our DFT code.", "cubic_cell_side_angstrom": 14.94, "positions_angstrom": {"Ge": [[4.96, 12.45, 0.78], [10.32, 2.99, 0.6], [13.39, 8.3, 9.95], [11.88, 1.17, 3.35], [4.13, 5.38, 11.51], [5.96, 8.77, 10.41], [14.07, 2.17, 2.55], [2.91, 13.06, 10.16]], "Sb": [[13.09, 6.6, 2.06], [10.88, 1.3, 12.4], [6.83, 13.79, 8.55], [13.26, 14.4, 13.5], [11.0, 12.59, 13.61], [7.18, 10.21, 2.93], [12.95, 8.93, 6.1], [14.92, 2.56, 6.46], [10.4, 7.08, 3.09], [13.02, 2.8, 11.19], [5.54, 6.03, 7.41], [5.7, 8.57, 14.37], [10.85, 2.78, 5.26], [4.75, 4.83, 0.86], [1.38, 6.69, 5.02], [11.98, 3.78, 8.73], [2.2, 12.54, 14.17], [14.27, 11.9, 2.18], [9.34, 8.7, 12.31], [6.28, 12.92, 12.55], [4.23, 1.08, 0.69], [12.82, 8.67, 14.79], [0.62, 13.61, 11.96], [8.16, 1.96, 11.68], [1.63, 2.72, 12.89], [11.94, 5.09, 12.57], [4.69, 3.49, 4.52], [13.57, 12.42, 8.53], [7.26, 4.64, 5.57], [9.8, 12.98, 4.74], [2.0, 8.66, 12.05], [6.24, 14.14, 4.09], [8.86, 8.84, 6.56], [9.2, 0.64, 8.44], [2.51, 13.78, 6.3], [0.81, 4.94, 14.64], [1.72, 9.72, 7.96], [3.3, 2.46, 8.8]], "Te": [[2.94, 6.86, 14.27], [11.73, 9.97, 8.55], [7.56, 0.12, 13.89], [7.96, 12.03, 10.49], [13.83, 4.26, 4.44], [9.2, 3.71, 9.07], [5.64, 3.98, 9.52], [3.43, 7.64, 9.79], [3.96, 11.59, 8.17], [6.34, 11.57, 5.31], [0.06, 11.11, 10.69], [3.15, 8.77, 5.73], [11.42, 13.96, 10.87], [12.52, 13.82, 4.47], [6.58, 6.77, 12.18], [12.31, 1.25, 7.33], [2.3, 2.9, 1.64], [3.67, 13.86, 2.77], [11.72, 11.22, 1.23], [3.98, 6.13, 3.44], [2.68, 4.27, 6.7], [9.45, 4.33, 2.76], [3.8, 10.81, 12.4], [12.93, 3.32, 0.29], [10.31, 7.34, 14.68], [4.45, 2.97, 13.11], [7.66, 7.21, 8.86], [11.72, 10.26, 12.17], [10.1, 0.54, 1.53], [6.93, 7.57, 4.86], [11.19, 6.73, 10.29], [6.32, 2.5, 2.04], [9.82, 12.77, 7.53], [7.58, 12.84, 1.76], [10.82, 6.78, 6.05], [1.08, 14.63, 8.6], [0.9, 0.7, 4.59], [1.55, 4.19, 10.47], [14.94, 11.38, 6.25], [4.73, 0.64, 6.53], [10.46, 10.24, 4.4], [8.38, 1.34, 5.79], [7.88, 10.52, 14.12], [0.84, 10.31, 0.24], [14.92, 14.38, 0.98], [5.01, 14.86, 10.59], [7.02, 6.69, 1.07], [14.59, 7.11, 7.67], [14.29, 6.68, 12.75], [8.71, 3.98, 13.61], [14.72, 8.48, 3.4], [4.51, 10.04, 1.94]]}}, "density": {"method": "The volume that VASP's r²SCAN+rVV10 gave after the learned potential's quench.", "known_error": "It was about 4% under the measured density in 32 chalcogenide glasses and films.", "g_per_cm3": 5.9}, "thermal_conductivity": {"method": "Calculated by the harmonic theory of Allen and Feldman, in r²SCAN+rVV10 without spin, by our plane-wave PAW DFT code. That relaxed the cell's atoms again at its volume, to 0.003 eV/Å, and found its force constants by perturbation theory, at 300 eV and Γ. They were interpolated to 4×4×4 wavevectors, with the long-ranged forces of the Born charges. A mode's diffusivity sums its couplings to the others by the heat flux, and we gave that sum's delta function a Gaussian's standard deviation of 0.28 meV, which is four spacings of the lower half of the modes. The modes have Bose–Einstein statistics, and the structure is frozen at every temperature. Anharmonicity, the long free paths of sound waves, any electrons' heat and a film's interfaces are left out.", "known_error": "It usually reads low, and it failed its check on changes. For about 35 chalcogenide glasses and films at room temperature, it gave a median of about 0.75 of the measured value, and 0.6 to 1.15 for eight in ten. Most bulk selenides read about 0.7, as did Ge₂Sb₂Te₅, the best-measured film, while one laboratory's films and two Te-rich glasses mostly read high. It followed the changes among bulk Ge–Ga–Se glasses, but among like tellurides it did worse than assuming none. Other temperatures are unchecked, and many such glasses soften or crystallise below 600 K.", "at_300_k_w_per_m_k": 0.177, "along_x_y_and_z_at_300_k_w_per_m_k": [0.162, 0.179, 0.188], "by_temperature_w_per_m_k": {"100 K": 0.164, "150 K": 0.172, "200 K": 0.174, "250 K": 0.176, "300 K": 0.177, "400 K": 0.177, "500 K": 0.178, "600 K": 0.178}}, "dielectric_response": {"method": "Perturbation theory in r²SCAN+rVV10 by our DFT code, on one shifted k-point, with the ions' part from the harmonic modes at Γ. One soft mode can dominate that part in a cell.", "known_error": "These weren't checked against measurements, and defect levels in a quenched cell's gap can inflate them. In 99 chalcogenide cells the electronic constant was a median 6% above that of a method in VASP, and the static one 9%. In this cell, the program warned that the k-points may be too few for this response.", "electronic_dielectric_constant": 22.6, "static_dielectric_constant": 81.7, "mean_born_charges_e": {"Ge": 2.55, "Sb": 3.06, "Te": -2.63}}, "notes_on_the_results": {"remarks": ["3 of the 6 melts showed Bragg peaks at first, and ended amorphous only when cooled again, faster.", "2 of the 6 melts ended with crystallites or stacked layers, and are left out."]}, "run_times": ["r²SCAN+rVV10 relaxation, perturbation theory with a field and Allen–Feldman sums in our DFT code (98 atoms): 3,302 s on 16 vCPUs (AMD EPYC)."]}